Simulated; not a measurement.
{"material": "amorphous SiO₂/largely crystalline HfO₂ with an oxide layer of 50% Ge and 50% Ho", "family": "dipole layers between amorphous silica and largely crystalline hafnia", "design": {"dopant": "Ho", "codopant": "Ge", "share": 50}, "added_cations_1e14_per_cm2": {"Ge": 3.63, "Ho": 3.63}, "method": "Learned potentials made this structure. NEP89 quenched the two films, and PET-MAD relaxed them, and then, with every mass set to 25 u, melted the middle of the stack at 5000 K, held it at 3200 K for 4.5 ps, cooled it to 1400 K in 9 ps and then to 100 K, and relaxed it. r²SCAN in our DFT code at 500 eV (PAW, Γ point, dipole correction) then relaxed it for up to 12 steps, towards 0.12 eV/Å. Atoms tagged 0 stayed where the potentials put them, and those tagged 2 moved as one body. The undoped stacks' and crystalline oxides' values were calculated beforehand in our DFT code, with the same PAW files. A threshold shift is the vacuum step of a blank, which is the same stack with a layer of HfO₂, less this stack's. The learned potential is poor for open 4f shells, so it melted Y in place of Ho, and only the DFT relaxation tells the two apart. There Ho is trivalent, with its 4f electrons held in the core, so their levels are left out of the gap.", "check_against_measurements": "This method missed its check: for six elements, differences between mean shifts were 0.32 V off, where 0.25 was allowed and predicting no change gives 0.44. That supports a large change's direction, and not its size. The other quantities are unchecked. No measured shift was compared for Ge. No measured shift was compared for Ho.", "limits": "There is no silicon channel, gate metal or fixed charge, and the layer was put at the interface by hand. The potentials have no explicit long-range electrostatics. PET-MAD's energies favour large dipoles more than r²SCAN's do, so it probably exaggerates differences between layers. The slab's free faces can set its gap. The melt's height is fixed by an assumed volume for each oxide, which the added thickness mostly repeats.", "note": "This is one small glass. Its step scatters from glass to glass by 0.6 to 1.2 V, depending on the layer, so only the mean of many is a prediction. A state's shares are as our DFT code divides it among the atoms, and another division would give other shares.", "caution": "Some of these results are doubtful; see the notes after them.", "zero_of_the_shifts": "The blank only adds HfO₂ to HfO₂, which should shift nothing, yet its vacuum step lies 0.26 ± 0.05 V from that of the stack with no layer, for an unknown cause. So the zero of these shifts is unsure by about that much, and those from the blank were mostly more negative than the measured ones. This layer's mean shift is negative from the blank and positive from the stack with no layer, so the calculation doesn't show which way it moves a threshold.", "threshold_shift_of_all_cells_V": {"mean": -0.225, "standard_error": 0.069, "cells": 126, "mean_from_the_stack_with_no_layer": 0.033}, "r2SCAN": {"vacuum_step_hafnia_less_silica_eV": -2.006, "slab_gap_eV": 3.766, "highest_filled_state_shares": {"O": 0.95, "Si": 0.03, "Hf": 0.0, "Ge": 0.0, "Ho": 0.01}, "lowest_empty_state_shares": {"O": 0.52, "Si": 0.0, "Hf": 0.24, "Ge": 0.23, "Ho": 0.0}, "threshold_shift_V": 0.007, "largest_force_left_eV_per_angstrom": 0.091, "dopants": {"Ge": {"effective_coordination_number": 4.33, "oxygen_bond_angstrom": 1.796, "share_of_its_oxygens_on_Si": 0.06, "share_of_its_oxygens_on_Hf": 0.76}, "Ho": {"effective_coordination_number": 5.56, "oxygen_bond_angstrom": 2.278, "share_of_its_oxygens_on_Si": 0.23, "share_of_its_oxygens_on_Hf": 0.73}}, "Si_O_Si_bridges": 45, "oxygens_on_one_Si": 6, "O_O_bonds": 0}, "HSE06_on_that_structure": {"vacuum_step_hafnia_less_silica_eV": -2.13, "slab_gap_eV": 4.887}, "structure_from_the_learned_potentials": {"cell_angstrom": [10.5, 10.5, 29.0], "elements": "O O O O Si O O Si O O O Si O O Si O O Si O O O O O O O O O O Si O Si O Si O O Si O Si O O O O Si O Si O O Si O O Si Si Si O O Si O O O O O Si Si O Si Si O Si Si Si O O O O O O O O O O O Hf Hf O Hf Hf O O O O O O O O O O O O O Hf O Hf O Hf O O O Hf O O O O Hf O O O O O Hf O Hf O Hf Hf Hf Hf Hf Hf Hf Hf O O O Hf Hf O O Hf O O O Hf O Hf O O Ge O O Ge O O O Ge Ho O Ho Ho Ho O O O O Ge O O", "tags": "1011110101001111001100110100100110001000100101010101011100000001010010011121111122212121112221212222221212111222111122121121111121221222222211121111111111111111111111", "positions_angstrom": [[0.902, 1.768, 9.988], [8.316, 8.392, 5.393], [4.304, 4.796, 9.285], [1.79, 0.336, 11.851], [1.313, 1.922, 11.617], [6.572, 3.466, 9.901], [6.318, 6.711, 5.214], [3.343, 3.954, 12.407], [1.421, 1.264, 5.468], [6.325, 0.496, 10.426], [6.534, 1.057, 5.893], [5.37, 5.598, 5.906], [4.056, 9.842, 10.156], [3.305, 7.754, 14.086], [8.732, 8.837, 11.42], [0.584, 2.253, 13.006], [9.181, 1.003, 5.534], [1.27, 0.757, 8.765], [8.057, 10.056, 12.217], [8.008, 2.104, 11.655], [0.269, 9.429, 5.669], [5.67, 9.144, 5.701], [8.232, 7.431, 12.016], [3.609, 7.354, 9.315], [2.613, 5.385, 7.509], [7.931, 4.77, 11.799], [7.86, 4.992, 8.07], [8.038, 2.604, 7.251], [4.968, 3.546, 10.075], [3.978, 0.631, 5.669], [2.709, 4.539, 6.125], [9.311, 6.162, 10.025], [3.817, 8.311, 10.619], [3.137, 3.019, 6.422], [5.168, 0.045, 7.966], [8.206, 8.943, 8.293], [1.237, 9.776, 9.459], [0.126, 0.5, 6.052], [1.202, 4.577, 5.532], [2.591, 0.856, 7.838], [3.306, 3.373, 13.928], [9.595, 8.329, 7.714], [6.825, 8.054, 5.975], [4.782, 3.775, 11.67], [2.78, 1.459, 6.337], [4.425, 2.058, 9.586], [8.992, 4.563, 5.731], [8.977, 6.01, 11.646], [10.44, 6.802, 5.74], [6.116, 0.976, 13.116], [10.389, 5.257, 6.213], [1.272, 9.544, 11.05], [3.793, 6.082, 8.35], [10.377, 8.922, 11.636], [9.186, 3.601, 9.82], [7.075, 0.802, 11.836], [3.939, 5.173, 5.237], [8.042, 10.459, 7.727], [7.034, 8.044, 7.604], [0.086, 0.824, 7.664], [4.993, 6.322, 7.306], [9.786, 8.22, 6.099], [7.77, 4.099, 6.72], [8.293, 8.966, 9.877], [9.235, 4.966, 8.94], [4.985, 0.526, 9.51], [6.305, 4.276, 6.062], [5.329, 0.082, 6.343], [7.902, 3.471, 10.823], [7.97, 1.132, 6.616], [10.423, 5.112, 7.848], [2.329, 8.316, 11.363], [4.841, 8.607, 17.995], [9.867, 3.438, 20.21], [5.768, 7.051, 23.732], [7.583, 8.577, 18.194], [1.795, 3.678, 19.682], [4.137, 5.244, 18.576], [4.743, 10.474, 20.133], [4.504, 0.334, 15.766], [8.531, 1.799, 21.97], [1.811, 8.796, 23.358], [4.397, 0.048, 22.259], [4.721, 3.493, 20.178], [9.645, 3.549, 22.259], [3.349, 7.1, 18.336], [5.809, 5.294, 21.776], [9.458, 4.993, 18.34], [1.93, 0.02, 19.653], [4.599, 1.9, 18.114], [8.21, 7.045, 23.784], [2.958, 0.047, 23.783], [3.282, 5.298, 21.97], [1.542, 0.18, 15.854], [0.518, 7.049, 23.73], [1.896, 7.14, 19.893], [5.768, 3.547, 23.734], [0.561, 8.795, 21.773], [2.959, 3.547, 23.786], [1.81, 5.297, 23.358], [8.21, 0.046, 23.782], [7.063, 8.796, 23.359], [1.886, 1.9, 17.897], [1.811, 1.795, 23.358], [0.467, 7.89, 15.254], [0.559, 5.298, 21.772], [4.012, 6.6, 16.47], [0.76, 8.916, 19.577], [4.685, 7.139, 20.085], [3.282, 1.798, 21.97], [8.533, 8.796, 21.969], [8.53, 5.298, 21.968], [5.837, 5.318, 19.64], [3.095, 3.864, 16.344], [2.061, 8.642, 17.668], [10.282, 5.886, 12.521], [8.21, 3.548, 23.786], [5.809, 1.789, 21.776], [6.126, 0.09, 14.881], [0.558, 1.788, 21.774], [3.478, 5.308, 14.931], [7.593, 0.259, 16.247], [7.062, 1.795, 23.36], [6.041, 8.787, 19.644], [3.265, 3.422, 18.244], [0.718, 5.426, 19.625], [0.754, 1.691, 19.572], [0.09, 5.668, 16.314], [4.396, 3.548, 22.262], [5.752, 1.72, 19.708], [2.959, 7.047, 23.784], [5.81, 8.795, 21.776], [6.766, 5.879, 17.869], [9.647, 0.048, 22.257], [7.062, 5.297, 23.36], [3.282, 8.797, 21.969], [0.518, 3.549, 23.728], [4.397, 7.049, 22.259], [5.769, 0.048, 23.732], [0.518, 0.047, 23.73], [7.23, 6.92, 20.014], [8.507, 10.466, 17.947], [9.441, 1.896, 18.201], [9.647, 7.048, 22.257], [7.134, 0.282, 19.353], [7.12, 3.423, 19.253], [4.89, 7.564, 13.45], [2.388, 3.12, 11.409], [10.394, 3.784, 15.967], [8.323, 6.861, 18.492], [9.892, 10.499, 20.056], [5.436, 6.098, 14.31], [4.948, 7.84, 11.693], [8.798, 3.423, 18.806], [1.401, 2.536, 15.054], [9.819, 7.156, 19.71], [6.06, 7.221, 16.284], [1.373, 7.083, 13.242], [3.318, 0.131, 17.536], [6.011, 8.642, 14.409], [1.53, 5.6, 14.886], [1.478, 5.817, 17.777], [3.05, 5.523, 12.708], [0.896, 9.149, 16.321], [10.234, 9.421, 17.696], [8.96, 6.866, 16.806]]}, "structure_after_r2SCAN": {"cell_angstrom": [10.5, 10.5, 29.0], "elements": "O O O O Si O O Si O O O Si O O Si O O Si O O O O O O O O O O Si O Si O Si O O Si O Si O O O O Si O Si O O Si O O Si Si Si O O Si O O O O O Si Si O Si Si O Si Si Si O O O O O O O O O O O Hf Hf O Hf Hf O O O O O O O O O O O O O Hf O Hf O Hf O O O Hf O O O O Hf O O O O O Hf O Hf O Hf Hf Hf Hf Hf Hf Hf Hf O O O Hf Hf O O Hf O O O Hf O Hf O O Ge O O Ge O O O Ge Ho O Ho Ho Ho O O O O Ge O O", "tags": "1011110101001111001100110100100110001000100101010101011100000001010010011121111122212121112221212222221212111222111122121121111121221222222211121111111111111111111111", "positions_angstrom": [[0.816, 1.743, 9.963], [8.316, 8.392, 5.393], [4.298, 4.817, 9.297], [1.742, 0.313, 11.819], [1.255, 1.893, 11.564], [6.55, 3.424, 9.828], [6.318, 6.711, 5.214], [3.288, 3.89, 12.296], [1.421, 1.264, 5.468], [6.322, 0.467, 10.362], [6.534, 1.057, 5.893], [5.37, 5.598, 5.906], [4.004, 9.87, 10.144], [3.16, 7.696, 13.974], [8.679, 8.822, 11.42], [0.498, 2.236, 12.92], [9.181, 1.003, 5.534], [1.27, 0.757, 8.765], [8.008, 10.053, 12.207], [7.976, 2.091, 11.616], [0.269, 9.429, 5.669], [5.67, 9.144, 5.701], [8.15, 7.421, 12.002], [3.557, 7.389, 9.244], [2.613, 5.385, 7.509], [7.802, 4.764, 11.732], [7.86, 4.992, 8.07], [8.038, 2.604, 7.251], [4.956, 3.533, 10.031], [3.978, 0.631, 5.669], [2.709, 4.539, 6.125], [9.298, 6.153, 10.042], [3.756, 8.328, 10.549], [3.137, 3.019, 6.422], [5.168, 0.045, 7.966], [8.206, 8.943, 8.293], [1.208, 9.766, 9.434], [0.126, 0.5, 6.052], [1.202, 4.577, 5.532], [2.591, 0.856, 7.838], [3.207, 3.296, 13.802], [9.595, 8.329, 7.714], [6.825, 8.054, 5.975], [4.754, 3.732, 11.626], [2.78, 1.459, 6.337], [4.394, 2.055, 9.55], [8.992, 4.563, 5.731], [8.868, 5.985, 11.636], [10.44, 6.802, 5.74], [5.986, 0.984, 12.978], [10.389, 5.257, 6.213], [1.216, 9.526, 11.02], [3.793, 6.082, 8.35], [10.331, 8.882, 11.619], [9.175, 3.602, 9.821], [7.034, 0.795, 11.779], [3.939, 5.173, 5.237], [8.042, 10.459, 7.727], [7.034, 8.044, 7.604], [0.086, 0.824, 7.664], [4.993, 6.322, 7.306], [9.786, 8.22, 6.099], [7.77, 4.099, 6.72], [8.274, 8.958, 9.876], [9.235, 4.966, 8.94], [4.96, 0.53, 9.489], [6.305, 4.276, 6.062], [5.329, 0.082, 6.343], [7.859, 3.451, 10.775], [7.97, 1.132, 6.616], [10.423, 5.112, 7.848], [2.276, 8.299, 11.301], [4.554, 8.514, 17.726], [9.531, 3.271, 19.925], [5.449, 6.897, 23.438], [7.277, 8.411, 17.891], [1.454, 3.523, 19.409], [3.775, 5.105, 18.393], [4.423, 10.326, 19.848], [4.204, 0.292, 15.524], [8.212, 1.646, 21.676], [1.492, 8.643, 23.064], [4.078, -0.106, 21.965], [4.405, 3.316, 19.891], [9.325, 3.396, 21.965], [3.071, 6.982, 18.077], [5.49, 5.14, 21.482], [9.128, 4.867, 18.084], [1.604, -0.116, 19.364], [4.301, 1.728, 17.852], [7.891, 6.892, 23.49], [2.639, -0.106, 23.489], [2.962, 5.144, 21.677], [1.314, 0.062, 15.61], [0.198, 6.896, 23.436], [1.586, 7.001, 19.633], [5.449, 3.393, 23.44], [0.241, 8.642, 21.479], [2.639, 3.393, 23.492], [1.491, 5.143, 23.064], [7.89, -0.107, 23.488], [6.744, 8.642, 23.066], [1.594, 1.763, 17.602], [1.492, 1.641, 23.064], [0.196, 7.83, 14.929], [0.24, 5.144, 21.478], [3.863, 6.451, 16.309], [0.466, 8.765, 19.289], [4.383, 7.015, 19.802], [2.962, 1.645, 21.676], [8.214, 8.643, 21.675], [8.211, 5.145, 21.674], [5.527, 5.168, 19.353], [2.84, 3.757, 16.17], [1.779, 8.504, 17.384], [10.11, 5.804, 12.587], [7.89, 3.395, 23.492], [5.49, 1.636, 21.482], [5.862, 0.059, 14.707], [0.239, 1.635, 21.48], [3.318, 5.208, 14.783], [7.293, 0.218, 16.082], [6.742, 1.642, 23.066], [5.746, 8.656, 19.369], [2.984, 3.257, 18.043], [0.412, 5.297, 19.329], [0.435, 1.559, 19.269], [-0.17, 5.564, 15.98], [4.077, 3.395, 21.968], [5.462, 1.552, 19.423], [2.639, 6.893, 23.49], [5.49, 8.641, 21.482], [6.464, 5.708, 17.61], [9.328, -0.106, 21.963], [6.742, 5.143, 23.066], [2.962, 8.644, 21.675], [0.199, 3.396, 23.434], [4.077, 6.896, 21.966], [5.449, -0.105, 23.438], [0.198, -0.106, 23.436], [6.926, 6.77, 19.74], [8.23, 10.308, 17.73], [9.14, 1.755, 17.913], [9.328, 6.894, 21.963], [6.833, 0.092, 19.126], [6.806, 3.263, 18.958], [4.739, 7.499, 13.334], [2.344, 3.062, 11.299], [10.218, 3.676, 15.725], [8.034, 6.69, 18.217], [9.564, 10.341, 19.751], [5.286, 6.031, 14.164], [4.874, 7.801, 11.6], [8.485, 3.282, 18.509], [1.272, 2.414, 14.954], [9.507, 7.018, 19.436], [5.881, 7.166, 16.101], [1.274, 7.018, 13.066], [3.032, -0.016, 17.27], [5.83, 8.606, 14.278], [1.406, 5.588, 14.724], [1.144, 5.727, 17.501], [2.937, 5.455, 12.566], [0.625, 9.044, 16.039], [9.949, 9.282, 17.4], [8.653, 6.722, 16.517]]}, "notes_on_the_results": {"known_limit": "Where our DFT code holds a lanthanide's 4f shell in the core, it uses pslibrary's PAW files with an added f projector. That projector was set by agreement with VASP, so a repeat in VASP isn't wholly independent. "}, "run_times": ["melt and quench of 2 cells with the learned potential PET-MAD, 64 runs (166 atoms): 2,345 to 5,804 s each on 4 vCPUs (AMD EPYC, Intel Xeon).", "r²SCAN relaxation in our DFT code, 127 runs (166 atoms): 104 to 1,293 s each on 16 vCPUs (AMD EPYC, Intel Xeon).", "HSE06 single point in our DFT code, 4 runs (166 atoms): 643 to 992 s each on 16 vCPUs (AMD EPYC)."]}